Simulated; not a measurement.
{"formula": "Tl", "space_group": "P6_3/mmc", "property": "sound speeds, the Debye temperature, and rough estimates of the thermal conductivity", "method": {"name": "Christoffel's equation for sound, starting from the crystal as relaxed in vdW-DF3-opt2", "program": "VASP 6.6.1", "run_in": "vdW-DF3-opt2", "by_quantity": ["Debye temperature, longitudinal speed of sound, transverse speed of sound: vdW-DF3-opt2, from the elastic constants"], "in_general": "The elastic constants, from strained cells in the ground state's own method, give the speeds and the Debye temperature. Cahill's model gives the conductivity of a glass, and Slack's formula a rough one for the crystal, with no scattering calculated and the anharmonicity guessed from Poisson's ratio. In our test on 51 measured crystals, with r²SCAN's elastic constants, Slack's was typically off by a factor of 2.6, either way. The ground state's own program gives the stresses. Our own scripts fit the elastic constants to them, and apply the published formulas."}, "structure": {"cell": {"a": 3.518, "c": 5.562}, "sites": [["Tl", "2c", "1/3", "2/3", 0.25]], "relaxed_in": "vdW-DF3-opt2", "starting_structure": "a measured one from the Crystallography Open Database"}, "values": {"longitudinal_sound_speed_of_a_polycrystal_in_km/s": 1.91, "shear_sound_speed_of_a_polycrystal_in_km/s": 0.77, "Debye_mean_of_the_sound_speeds_in_km/s": 0.85, "highest_sound_speed_in_any_direction_in_km/s": 2.18, "lowest_sound_speed_in_any_direction_in_km/s": 0.6, "acoustic_impedance_of_a_polycrystal_in_MRayl": 21.7, "Debye_temperature_from_the_elastic_constants_in_K": 82, "least_lattice_thermal_conductivity_at_300_K_by_Cahill's_model_in_W/(m_K)": 0.2, "lattice_thermal_conductivity_at_300_K_by_Slack's_formula_in_W/(m_K)": null}, "notes_on_the_results": {"notes": ["Sound, from the elastic constants by VASP's vdW-DF3-opt2: in a polycrystal 1.91 km/s lengthwise and 0.77 in shear, from a bulk modulus of 32.3 GPa, a shear modulus of 6.7 GPa and a density of 11.38 g/cm³. Its acoustic impedance is 21.7 MRayl.", "The three waves' speeds in km/s are 1.84, 0.84 and 0.60 along a; 2.18, 0.84 and 0.84 along c. Over all directions they range from 0.60 to 2.18.", "Debye temperature: 82 K, from a mean speed of 0.85 km/s, which is over the single crystal's directions and weights the slowest waves most.", "Cahill's model gives 0.20 W/(m K) at 300 K for the conductivity that its lattice would have as a glass, which is roughly the least that it could have.", "In vdW-DF3-opt2 it is a metal, whose electrons carry and scatter heat, so Slack's estimate is left out."]}, "run_times": {"this_calculation": ["The learned potential PET-OMat, finite-difference Hessian to precondition DFT's relaxation, 4 runs (2 atoms): 1 to 13 s each on 4 vCPUs (AMD EPYC), summing to 28 s.", "VASP, vdW-DF3-opt2 relaxation in a fixed cell for the elastic constants, 4 runs (2 atoms, 7,935 k-points): from 69 s (1 step) to 8.3 min (3 steps) on 16 vCPUs, summing to 18 min.", "Together these used 4.8 vCPU-hours."]}}